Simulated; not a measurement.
{"formula": "AgRhF7", "space_group": "Pnma", "property": "relaxed structure and formation energy", "method": {"name": "r²SCAN", "program": "dft", "known_error": "On oxides and halides in our tests, it missed measured formation enthalpies by 0.07 eV per atom and volumes by 1% on average. Its competing phases and elements may have used any of our builds. Put on one zero, their energies agreed within 0.13 meV per atom in nine of ten, but about one magnetic run in fifty ended in another state."}, "notes": ["A learned potential took the relaxation's first steps, and DFT finished it. No distortion of lower symmetry was looked for, except any that an order of spins or orbitals brings, so the crystal may be unstable against one.", "The hull is built from a list of measured and predicted phases of these elements, in the same method. Most of those were relaxed by a learned potential and then loosely by DFT, which in a few left the potential's cell as it was.", "In our tests the cohesive energies of 22 transition metals missed by 0.4 eV per atom on average, and a compound carries its elements' errors in proportion.", "A label such as F1 counts that element's sites, in the structure's order.", "The formation energy is relative to fcc Ag, fcc Rh and F₂ molecules.", "Our list of phases has no other structure of this formula, so none was compared.", "The calculation leaves out spin–orbit coupling, which is strong on Rh, and can change or remove the moments, and with them the order and any gap.", "r²SCAN can choose the wrong magnetic order, or give one to a crystal that really has none."], "caution": "Some of these results are doubtful; see the notes after them.", "structure": {"cell": {"a": 7.724, "b": 7.001, "c": 10.174}, "sites": [["Ag", "4c", 0.1489, 0.25, 0.2435], ["Rh", "4c", 0.307, 0.25, 0.5587], ["F", "4c", 0.0259, 0.25, 0.0149], ["F", "4c", 0.0928, 0.25, 0.6306], ["F", "4c", 0.4014, 0.25, 0.1898], ["F", "8d", 0.1182, 0.5631, 0.1808], ["F", "8d", 0.2385, 0.066, 0.4343]], "relaxed_in": "r²SCAN", "before_relaxation": {"source": "a guess, made by putting other elements into another crystal's structure, and relaxing or resizing it with learned potentials", "space_group": "Pnma", "cell": {"a": 7.68, "b": 7.014, "c": 10.033}, "sites": [["Ag", "4c", 0.1501, 0.25, 0.2424], ["Rh", "4c", 0.3156, 0.25, 0.5552], ["F", "4c", 0.0412, 0.25, 0.0186], ["F", "4c", 0.0965, 0.25, 0.6272], ["F", "4c", 0.4026, 0.25, 0.1907], ["F", "8d", 0.1075, 0.565, 0.1788], ["F", "8d", 0.2484, 0.067, 0.4282]]}}, "values": {"formation_energy_eV_per_atom": -1.491, "energy_above_hull_meV_per_atom": 0, "cohesive_energy_eV_per_atom": 3.1, "band_gap_eV": 0.36, "gap_is_direct": true, "least_direct_gap_eV": 0.36, "density_g_per_cm3": 4.15, "volume_Å3_per_atom": 15.28, "magnetic_order": "antiferromagnetic", "kind_of_order_is_decided_in_this_method": true, "net_moment_μB_per_formula_unit": 0.0, "dimensions_of_bonding": 3, "is_polar": false, "nearest_neighbours_Å": {"Rh–F": 1.81, "Ag–F": 2.02}, "neighbours": {"Ag": "7 F (2 at 2.02 to 2.03 and 5 at 2.29 to 2.51 Å, the nearest two 176° apart) [AgF₇ pentagonal bipyramid]", "Rh": "6 F at 1.81 to 1.89 Å [RhF₆ octahedron, angles 86 to 93°]", "F1, F4 and F5": "1 Rh at 1.85 to 1.89 Å and 1 Ag at 2.29 to 2.51 Å (Rh–F–Ag 105 to 144°)", "F2": "1 Rh at 1.81 Å", "F3": "2 Ag at 2.02 and 2.03 Å (145° apart)"}, "shortest_distances_of_other_pairs_Å": {"Ag–Rh": 3.43, "Ag–Ag": 3.86}, "lowest_mixture_of_other_formulas": [{"formula": "AgRh2F12", "space_group": "P-1", "share_of_atoms": 0.667, "formation_energy_eV_per_atom": -1.512, "structure_is_by_analogy": true}, {"formula": "AgRhF6", "space_group": "R-3", "share_of_atoms": 0.178, "formation_energy_eV_per_atom": -1.585, "structure_is_from": "Alexandria"}, {"formula": "Ag2F5", "space_group": "P-1", "share_of_atoms": 0.156, "formation_energy_eV_per_atom": -1.251, "structure_is_from": "the Materials Project"}], "energy_above_that_mixture_meV_per_atom": -6}, "notes_on_the_results": {"notes": ["Through its 7 F, Ag shares an edge with 1 Rh, and corners with 2 Ag and 3 Rh. Through its 6 F, Rh shares an edge with 1 Ag, and corners with 3 Ag.", "The relaxed crystal is itself among the listed phases, one built by analogy with a form of AgAuF₇.", "The band gap is direct, at the zone-boundary point k = (0.5, 0, 0). Here k is in the reciprocal axes of the conventional cell.", "Without a U, the gap in r²SCAN of a compound with moments on an open d shell can be several times too narrow."]}, "run_times": {"relaxation_and_ground_state": ["The learned potential PET-MAD, first guess at the structure, which DFT may not use (36 atoms): 11 s on 4 vCPUs (Intel Xeon).", "r²SCAN single point, 40 runs: from 12 s (36 atoms, 72 k-points, light settings) to 63 s (36 atoms, 72 k-points, spin-polarised) on 16 vCPUs (AMD EPYC), summing to 24 min.", "r²SCAN relaxation, 4 runs (36 atoms, spin-polarised): from 61 s (36 k-points, 8 steps) to 93 s (36 k-points, 7 steps) on 16 vCPUs (AMD EPYC), summing to 4.8 min.", "r²SCAN single point, 24 runs (36 atoms, 72 k-points, spin-polarised, light settings): 61 s to 3.5 min each on 16 vCPUs (AMD EPYC), summing to 50 min.", "r²SCAN single point with band energies, 3 runs (36 atoms, 72 k-points, spin-polarised): from 51 s (bands at 10 k-points) to 1.7 min (bands at 73 k-points) on 16 vCPUs (AMD EPYC), summing to 3.5 min.", "Together these used 22 vCPU-hours."]}}